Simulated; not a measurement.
{"formula": "PuB12", "space_group": "Fm-3m", "property": "altermagnetism and spin splitting", "method": {"name": "r²SCAN", "program": "dft", "known_error": "Its classing of a given order agreed with a second analysis for all 137 antiferromagnets in our tests, so it is as sure as the calculated order and structure."}, "notes": ["These values belong to the calculated collinear order, which may well not be the real one, and another order would have others.", "The values leave out spin–orbit coupling.", "The remaining notes are on the crystal's structure and ground state.", "A partly filled 5f shell has several states in r²SCAN, and a calculation can end in one that is up to 0.1 eV per atom above the lowest, with another gap and another ranking of the magnetic orders.", "The moments on plutonium are the spins alone, without the orbital moment, which opposes the spin and is usually as large or larger. The real moments on plutonium, and their order, may be quite different, or they may vanish. With five 5f electrons plutonium's real moment is about 1 μB at most, and with six it is zero, so a larger spin here doesn't mean a larger real moment.", "r²SCAN can choose the wrong magnetic order, or give one to a crystal that really has none."], "caution": "The crystal's structure or ground state is in some doubt; see the notes after the results.", "structure": {"cell": {"a": 7.476}, "sites": [["Pu", "4a", 0, 0, 0], ["B", "48i", 0.5, 0.1691, 0.1691]], "relaxed_in": "r²SCAN", "starting_structure": "a calculated one from the Materials Project"}, "values": {"is_altermagnet": false, "largest_spin_moment_within_a_sphere_μB": 4.32}, "ground_state": {"method": "r²SCAN", "program": "dft", "energy_above_hull_meV_per_atom": 0, "magnetic_order": "antiferromagnetic"}, "notes_on_the_results": {"notes": ["In the calculated order, spins are opposed in 1/4 of the Pu–Pu pairs at 5.29 Å and in half at 7.48 Å. The real crystal's pattern can be another.", "It isn't an altermagnet, since a translation takes one spin's atoms to the other's, which makes the two spins' bands the same at every k-point. None of the orders that were searched is one.", "The remaining notes are on the crystal's structure and ground state.", "In r²SCAN, a gap as narrow as this crystal's is often half the real one, or less."]}}